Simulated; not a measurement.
{"formula": "La3PSe6", "space_group": "Cmc2_1", "property": "large polarons", "method": {"name": "r²SCAN+rVV10, by Fröhlich's model and Feynman's solution of it, from the band masses, the Born charges and the vibrations at Γ, with the response to a field in r²SCAN", "program": "dft", "known_error": "In our tests on six simple semiconductors and halides, the electrons' coupling lay within 20% of the value that follows from measurements in five (listed by Devreese, arXiv:cond-mat/0004497) and was half of it in CuCl (whose measured phonon we took from memory), and holes, edges of d or f bands and compounds of Pb, Bi or Po weren't tested."}, "notes": ["Spin–orbit coupling is left out. Where an edge is made of the levels of Se, other than s levels, it can change that carrier's mass severalfold, and the other values change with the mass.", "Masses are in electron masses, at the polar phonons' energy from each band edge, and α is the Fröhlich coupling. The model leaves out short-range forces, which can trap a carrier whatever its α.", "Here k is in the reciprocal vectors of the cell that is given.", "The remaining notes are on the crystal's structure and ground state.", "The gap in r²SCAN+rVV10 is typically 20 to 30% too narrow, by our tests."], "caution": "Some of these results are doubtful; see the notes after them.", "structure": {"cell": {"a": 11.411, "b": 14.042, "c": 7.535}, "sites": [["La", "4a", 0, 0.1045, 0], ["La", "8b", 0.1868, 0.3999, 0.0688], ["P", "4a", 0, 0.3186, 0.6541], ["Se", "4a", 0, 0.2813, 0.2193], ["Se", "4a", 0, 0.4698, 0.794], ["Se", "8b", 0.161, 0.0228, 0.2853], ["Se", "8b", 0.1595, 0.2454, 0.7796]], "relaxed_in": "r²SCAN+rVV10", "starting_structure": "a calculated one from the Alexandria database"}, "values": {"electron_frohlich_coupling": null, "electron_polaron_binding_meV": null, "electron_polaron_mass_m_e": null, "hole_frohlich_coupling": 1.85, "hole_polaron_binding_meV": 45, "hole_polaron_mass_m_e": 1.5, "mean_longitudinal_polar_phonon_meV": 24}, "ground_state": {"method": "r²SCAN+rVV10", "program": "dft", "energy_above_hull_meV_per_atom": 133, "magnetic_order": "none"}, "notes_on_the_results": {"notes": ["ε∞ is 6.87 and ε₀ is 13.5, and 1/ε∞ − 1/ε₀, as a mean over directions, is 0.0711. The longitudinal polar modes that screen most lie between 18 and 37 meV.", "Electrons, at Γ: the conductivity mass is 1.2, and α uses ⟨√m⟩² = 1.4. Summed over the polar modes, α is 2.00, and with a mean phonon of 24 meV the length √(ħ/2mω) is 10.9 Å. The polaron is bound by 49.0 meV, and its mass is 1.9. With the band's anisotropy, the coupling is taken to add to the polaron's mass as α = 2.34 would in a round band. By direction and band, the masses run from about 0.67 to 4.0 or more, so one mass stands for them only roughly. None of these numbers for the electrons counts as a value, since in r²SCAN+rVV10 another valley at a point near k = (0, 1, 0.24), or a flat stretch of the band, lies within 0.05 eV of their edge, and the model leaves that out.", "Holes, at a point near k = (0, 0, 0.28): the conductivity mass is 0.97, and α uses ⟨√m⟩² = 1.2. Summed over the polar modes, α is 1.85, and with a mean phonon of 24 meV the length √(ħ/2mω) is 11.7 Å. The polaron is bound by 45.3 meV, and its mass is 1.5. With the band's anisotropy, the coupling is taken to add to the polaron's mass as α = 2.27 would in a round band. By direction and band, the masses run from about 0.46 to 2.6 or more, so one mass stands for them only roughly."]}, "run_times": {"this_property": ["r²SCAN+rVV10 finite-difference Γ-point phonons with their ground state (20 atoms, 24 k-points): 2.9 min on 16 vCPUs (AMD EPYC).", "r²SCAN DFPT permittivity and Born charges with their ground state (20 atoms, 24 k-points, further k-points of its own for the field's response): 48 s on 16 vCPUs (AMD EPYC).", "r²SCAN+rVV10 single point with band energies, 4 runs (20 atoms, 3×3×3 k-mesh): from 14 s (bands at 14 k-points) to 75 s (bands at 106 k-points) on 16 vCPUs (Intel Xeon), summing to 2.8 min.", "r²SCAN+rVV10 single point with band energies, 2 runs (20 atoms, 3×3×3 k-mesh): 15 s (bands at 1 k-point) and 21 s (bands at 4 k-points) on 4 vCPUs (AMD EPYC).", "Together these used 1.8 vCPU-hours."]}}